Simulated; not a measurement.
{"formula": "Ba2RuO3", "space_group": "Immm", "property": "orbital make-up of the electronic states", "method": {"name": "r²SCAN, with Löwdin's projections of the states", "program": "our DFT code", "known_error": "In our tests on 61 crystals, our DFT code and VASP agreed within 0.05 eV on a centre and 1 point on a share nine times in ten, but another choice of orbitals often changes a share by 10 to 60% of itself, and typically moves a centre by 0.1 eV, or by 0.3 for an early metal's d and 0.7 for a metal's p."}, "notes": ["Our DFT code projects the states on free atoms' orbitals, made orthogonal by Löwdin's method, and our own script averages over energy, so counts and shares are approximate.", "A shell's centre is the mean energy of the middle 80% of its filled states, over all its element's atoms, and its marks are the means around their 10% and 90% points. Its count includes its share of the bonds, so a formally empty shell has one too.", "What a shell has below the lowest energy that is counted, as in the 2s bands of N, O and F, is left out, so its count can be short.", "Energies are from the valence-band top, and states are counted down to −12 eV, or −17 for Ba 5p. A shell may have gaps between its marks, so its centre is a mean and needn't be a level. Weight in a distant band can pull a mark far out, and the centre too.", "The shares of the highest filled and the lowest empty state are means over any states that are degenerate with them. Those within 0.3 eV can differ, since a flatter band nearby can outweigh that state.", "The rest of the states lies in shells that aren't named, such as most elements' outer s, or in no orbital, as between the atoms. Most metals' empty p shells aren't projected on, so their neighbours' counts and shares take in part of that weight.", "The empty d shell of Ba is projected on for the shares, and not for the counts.", "The d shell of Ba is wide enough to take in part of the neighbours' states, so its weight in the filled states can be too high.", "These states are calculated without spin–orbit coupling, which would split Ba 5p.", "The remaining notes are on the crystal's structure and ground state.", "r²SCAN can choose the wrong magnetic order, or give one to a crystal that really has none."], "caution": "The crystal's structure or ground state is in some doubt; see the notes after the results.", "values": {"filled_shells": {"Ba 5p": {"electrons_per_atom": 5.9, "centre_eV": -12.8, "lower_mark_eV": -13.3, "upper_mark_eV": -11.8}, "Ru 4d": {"electrons_per_atom": 6.5, "centre_eV": -2.61, "lower_mark_eV": -6.1, "upper_mark_eV": -0.5}, "O 2p": {"electrons_per_atom": 5.1, "centre_eV": -3.95, "lower_mark_eV": -6.0, "upper_mark_eV": -2.1}}, "shares_within_0.3_eV_of_the_valence_band_top_percent": {"Ru 4d": 71, "O 2p": 23, "Ba 5d": 5, "the rest": 1}, "shares_within_0.3_eV_of_the_conduction_band_bottom_percent": {"Ru 4d": 67, "Ba 5d": 15, "O 2p": 15, "the rest": 3}, "shares_of_the_highest_filled_state_percent": {"Ru 4d": 73, "O 2p": 24, "Ba 5d": 2, "the rest": 1}, "shares_of_the_lowest_empty_state_percent": {"Ru 4d": 65, "Ba 5d": 18, "O 2p": 13, "the rest": 4}}, "structure": {"cell": {"a": 3.923, "b": 4.001, "c": 13.444}, "sites": [["Ba", "4i", 0, 0, 0.3534], ["Ru", "2a", 0, 0, 0], ["O", "2b", 0, 0.5, 0.5], ["O", "4i", 0, 0, 0.1542]], "relaxed_in": "r²SCAN", "starting_structure": "a calculated one from the Open Quantum Materials Database"}, "ground_state": {"method": "r²SCAN", "program": "our DFT code", "energy_above_hull_meV_per_atom": 87, "magnetic_order": "antiferromagnetic"}, "notes_on_the_results": {"notes": ["The highest energy at which Ba 5p holds most of the states is −12.40 eV, and the next band begins 4.10 eV above that.", "The remaining notes are on the crystal's structure and ground state.", "In its magnetic order, a distortion strains the crystal by up to 1.4% and shifts atoms by up to 0.05 Å, which is averaged out in the structure that is given.", "Without a U, the gap in r²SCAN of a compound with moments on an open d shell can be several times too narrow.", "The ground state leaves out spin–orbit coupling, which is strong on Ru, and can change or remove the moments, and with them the order and any gap."]}, "run_times": {"this_property": ["Our DFT code, r²SCAN single point with density of states, 2 runs (12 atoms, 256 k-points, 1,800-point k-mesh for the density of states, spin-polarised): 2.0 to 2.1 min each on 16 vCPUs (AMD EPYC).", "Of these, the runs added for the analysis of the shells (methods run: r²SCAN) used 31 vCPU-minutes.", "Of these, the runs added for the analysis of the band edges (methods run: r²SCAN) used 33 vCPU-minutes.", "A calculation may also rest on runs that weren't added for it."]}}